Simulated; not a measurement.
{"formula": "Ca3SiO", "space_group": "Pnma", "property": "surface energy and band edges", "of": {"face": "(0 1 0)", "terminations": ["half a plane of Ca, with O at 0.17 Å beneath it as cut", "half a plane of Ca, with CaSi at 2.18 Å beneath it as cut"]}, "method": {"name": "r²SCAN on a slab, with HSE06 for the band edges that are marked so", "program": "dft", "known_error": "In our tests on ten faces, ionisation energies were on average 0.4 eV off in HSE06 and 0.8 in r²SCAN, and up to 1.1 and 1.7 too low (MgO), and seven faces' affinities 0.3 and 0.4 eV off on average, and up to 0.9 and 1.2; the surface energy is untested."}, "notes": ["The band edges are the crystal's own, and leave out the face's states in the gap, which either side may hold.", "The cut leaves half of one plane on each side, and a face that ends in a whole plane can have very different values.", "The cut breaks 18.1 Ca–Si (3.13 to 3.55 Å) and 9.1 Ca–O (2.36 Å) bonds per nm², for the two new faces together.", "The slab's two sides differ, so its energy and stress are their means, and any pair of numbers is in the order of the terminations.", "The slab is bare and stoichiometric. A learned potential (PET-OMat) chose its cut and starting positions, from which r²SCAN relaxed it, with its middle held. A reconstruction may have been missed."], "caution": "Some of these results are doubtful; see the notes after them.", "structure": {"cell": {"a": 6.638, "b": 9.396, "c": 6.656}, "sites": [["Ca", "4c", -0.0016, 0.25, 0.035], ["Ca", "8d", 0.2366, 0.5177, 0.2634], ["Si", "4c", 0.0055, 0.25, 0.5009], ["O", "4a", 0, 0, 0]], "relaxed_in": "r²SCAN", "starting_structure": "a measured one from the Crystallography Open Database", "slab": {"atoms": 120, "thickness_A": 28.2, "surface_cell": {"a": 6.64, "b": 13.31, "gamma": 90.0}}}, "values": {"mean_surface_energy_J_per_m2": 1.14, "ionisation_energy_eV": [1.55, 2.04], "electron_affinity_eV": [1.22, 1.71], "ionisation_energy_hse06_eV": [1.61, 2.07], "electron_affinity_hse06_eV": [1.0, 1.45], "empty_surface_states_below_conduction_bottom_eV": 0.21, "mean_tensile_surface_stress_averaged_over_directions_N_per_m": 0.3, "outer_atoms_move_out_from_slab_middle_A": [{"Ca": -0.25}, {"Ca": -0.46}]}, "ground_state": {"method": "r²SCAN", "program": "dft", "energy_above_hull_meV_per_atom": 0, "magnetic_order": "none"}, "notes_on_the_results": {"notes": ["The ionisation energy lies outside the usual range, so it may be wrong.", "The lowest of the face's empty states lies only 1.44 eV under the lower of the two vacuum levels. If it's on that side, it may reach well outside the face.", "Another cut of this face, which the learned potential puts about as low or lower, wasn't calculated to the end or failed a check.", "The remaining notes are on the crystal's structure and ground state.", "In r²SCAN, a gap as narrow as this crystal's is often half the real one, or less."]}, "run_times": {"this_property": ["The learned potential PET-OMat, first guess at the structure, which DFT may not use (20 atoms): 9 s on 4 vCPUs (AMD EPYC).", "The learned potential PET-OMat, screening and relaxations of candidate slabs, 3 runs (at most 128 atoms): from 71 s (1 face) to 4.9 min (12 faces) on 16 vCPUs (AMD EPYC), summing to 7.3 min.", "r²SCAN relaxation in a fixed cell, 7 runs (cell with vacuum): from 51 s (40 atoms, 12 k-points, 5 steps) to 6.1 min (120 atoms, 18 k-points, 5 steps) on 16 vCPUs, summing to 14 min.", "r²SCAN single point, 14 runs: from 17 s (40 atoms, 60 k-points) to 10 min (120 atoms, 45 k-points, cell with vacuum) on 16 vCPUs, summing to 34 min.", "r²SCAN single point, 5 runs: from 21 s (20 atoms, 90 k-points) to 59 s (40 atoms, 6 k-points, cell with vacuum) on 4 vCPUs (AMD EPYC), summing to 3.0 min.", "r²SCAN single point with band energies, 3 runs (bands at 14 k-points, cell with vacuum): from 84 s (60 atoms, 15 k-points) to 12 min (120 atoms, 45 k-points) on 16 vCPUs (AMD EPYC), summing to 15 min.", "r²SCAN single point with band energies, 2 runs (20 atoms, bands at 1 k-point): 15 s (32 k-points) and 15 s (54 k-points) on 4 vCPUs (AMD EPYC).", "HSE06 single point (20 atoms, 32 k-points): 24 s on 16 vCPUs (AMD EPYC).", "HSE06 single point, 2 runs (40 atoms, 6 k-points, cell with vacuum): 13 to 18 min each on 16 vCPUs (AMD EPYC).", "HSE06 single point (80 atoms, 8 k-points, cell with vacuum): 85 min on 32 vCPUs (AMD EPYC).", "Together these used 73 vCPU-hours.", "These runs were for 4 cuts of its faces together."]}}